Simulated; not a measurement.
{"formula": "BaMgHF3", "space_group": "Cmcm", "property": "relaxed structure and formation energy", "method": {"name": "r²SCAN", "program": "dft", "known_error": "On oxides and halides in our tests, it missed measured formation enthalpies by 0.07 eV per atom and volumes by 1% on average. Its competing phases and elements may have used any of our builds. Put on one zero, their energies agreed within 0.13 meV per atom in nine of ten, but about one magnetic run in fifty ended in another state."}, "notes": ["A learned potential took the relaxation's first steps, and DFT finished it. No distortion of lower symmetry was looked for, except any that an order of spins or orbitals brings, so the crystal may be unstable against one.", "The hull is built from a list of measured and predicted phases of these elements, in the same method. Most of those were relaxed by a learned potential and then loosely by DFT, which in a few left the potential's cell as it was.", "A label such as F1 counts that element's sites, in the structure's order.", "The formation energy is relative to bcc Ba, hcp Mg, H₂ molecules and F₂ molecules.", "Our list of phases has no other structure of this formula, so none was compared.", "The gap of a halide in r²SCAN is typically 25 to 35% too narrow, by our tests."], "values": {"formation_energy_eV_per_atom": -3.121, "energy_above_hull_meV_per_atom": 23, "cohesive_energy_eV_per_atom": 4.57, "band_gap_eV": 5.34, "gap_is_direct": false, "least_direct_gap_eV": 5.48, "density_g_per_cm3": 4.3, "volume_Å3_per_atom": 14.12, "magnetic_order": "none", "dimensions_of_bonding": 3, "is_polar": false, "nearest_neighbours_Å": {"Mg–H": 1.89, "Mg–F": 1.94, "Ba–F": 2.64}, "neighbours": {"Ba": "9 F at 2.64 to 3.21 Å and 4 H at 3.26 Å", "Mg": "2 H at 1.89 Å and 4 F (2 at 1.94 and 2 at 2.09 Å) [MgH₂F₄ octahedron, angles 86 to 98°]", "H": "2 Mg at 1.89 Å (180° apart) and 4 Ba at 3.26 Å", "F1": "2 Mg at 2.09 Å (176° apart) and 3 Ba (2 at 3.00 and 1 at 3.21 Å)", "F2": "1 Mg at 1.94 Å and 3 Ba (2 at 2.64 and 1 at 2.76 Å)"}, "shortest_distances_of_other_pairs_Å": {"Ba–Mg": 3.64, "Mg–Mg": 3.79}, "lowest_mixture_of_other_formulas": [{"formula": "Ba2Mg3F10", "space_group": "C2/m", "share_of_atoms": 0.694, "formation_energy_eV_per_atom": -3.988, "structure_is_from": "the Materials Project"}, {"formula": "Ba2MgH6", "space_group": "P-3m1", "share_of_atoms": 0.25, "formation_energy_eV_per_atom": -0.571, "structure_is_from": "the Materials Project"}, {"formula": "BaF2", "space_group": "Fm-3m", "share_of_atoms": 0.056, "formation_energy_eV_per_atom": -4.183, "structure_is_from": "the Materials Project"}], "energy_above_that_mixture_meV_per_atom": 23}, "structure": {"cell": {"a": 4.179, "b": 14.165, "c": 5.725}, "sites": [["Ba", "4c", 0, 0.355, 0.25], ["Mg", "4c", 0, 0.0875, 0.25], ["H", "4a", 0, 0, 0], ["F", "4c", 0, 0.5819, 0.25], ["F", "8f", 0, 0.1854, 0.0129]], "relaxed_in": "r²SCAN", "before_relaxation": {"source": "a calculated one, made by putting other elements into a structure from the Materials Project or the Crystallography Open Database and relaxing it with the learned potential PET-OMat", "space_group": "Cmcm", "cell": {"a": 4.245, "b": 14.352, "c": 5.805}, "sites": [["Ba", "4c", 0, 0.3553, 0.25], ["Mg", "4c", 0, 0.0856, 0.25], ["H", "4a", 0, 0, 0], ["F", "4c", 0, 0.5782, 0.25], ["F", "8f", 0, 0.1842, 0.0132]]}}, "notes_on_the_results": {"notes": ["Through its 4 H and 9 F, Ba shares faces with 4 Ba and 6 Mg, edges with 4 Ba and 1 Mg, and corners with 6 Ba. Through its 2 H and 4 F, Mg shares faces with 6 Ba, an edge with 1 Ba, and corners with 4 Mg (Mg–H/F–Mg 176 to 180°).", "No moments survive from a start with parallel spins.", "The band gap is indirect, from Γ to a point near k = (0.33, 1, 0). The least direct gap lies at a point near k = (0.22, 1, 0). Here k is in the reciprocal axes of the conventional cell."]}, "run_times": {"relaxation_and_ground_state": ["The learned potential PET-MAD, first guess at the structure, which DFT may not use (12 atoms): 12 s on 4 vCPUs (Intel Xeon).", "r²SCAN single point, 2 runs (12 atoms): 6 s (48 k-points, spin-polarised) and 8 s (216 k-points) on 4 vCPUs (Intel Xeon 6975P-C).", "r²SCAN relaxation (12 atoms, 48 k-points, 6 steps): 18 s on 4 vCPUs (Intel Xeon Platinum 8488C).", "r²SCAN single point with band energies, 2 runs (12 atoms, 48 k-points): 12 s (bands at 33 k-points) and 14 s (bands at 83 k-points) on 4 vCPUs (Intel Xeon).", "Together these used 4.7 vCPU-minutes."]}}